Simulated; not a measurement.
{"formula": "Si", "space_group": "P6_3/mmc", "property": "self-trapping of a carrier as a small polaron", "of": {"carrier": "hole"}, "method": {"name": "r²SCAN supercell at one k-point, searched from several distortions in PBEsol, with the carrier's self-interaction avoided by taking its energy from an orbital of the distorted, neutral cell and its forces from a run with a twentieth of it", "program": "VASP 6.6.1, with our DFT code for the permittivities", "known_error": "In 34 cases in oxides and halides, of which only three were free holes, it agreed with measurement on whether a carrier traps itself."}, "caution": "The crystal's structure or ground state is in some doubt; see the notes after the results.", "values": {"trapping_energy_eV": 0.0}, "structure": {"cell": {"a": 3.833, "c": 6.341}, "sites": [["Si", "4f", "1/3", "2/3", 0.0631]], "relaxed_in": "r²SCAN", "starting_structure": "a calculated one from the Materials Project"}, "ground_state": {"method": "r²SCAN", "program": "our DFT code", "energy_above_hull_meV_per_atom": 13, "magnetic_order": "none"}, "notes_on_the_results": {"notes": ["The supercell has 48 atoms, and its images lie 9.9 Å apart. In that cell, at one mean-value k-point, away from Γ, VASP relaxed two starting distortions with PBEsol, in which none bound the hole, and then the likeliest of them with r²SCAN. In r²SCAN, at that k-point, the undistorted cell's highest filled orbital is 100% on Si, counting only what lies within spheres about the atoms.", "No self-trapped hole was found. From the likeliest starting structure it spread too far to count as localised in both functionals, even when the forces that it exerts on the atoms were artificially increased. So the trapping energy is given as 0. A large polaron, wider than the cell, isn't ruled out.", "The remaining notes are on the crystal's structure and ground state.", "Another structure of this formula, a measured one (COD 4104917) in space group Fd-3m, lies 13 meV per atom below the crystal.", "At its size, the gap in r²SCAN is typically 20 to 40% too narrow, by our tests, and can be under half the real one."]}, "run_times": {"this_property": ["Our DFT code, r²SCAN single point (4 atoms, 144 k-points): 10 s on 4 vCPUs (Intel Xeon).", "Our DFT code, r²SCAN DFPT Γ-point phonons, permittivity and Born charges with their ground state (4 atoms, 320 k-points, 1,568-point k-mesh for the density and further k-points of its own for the field's response): 2.9 min on 4 vCPUs (Intel Xeon)."]}}